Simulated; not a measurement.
{"formula": "ThRu2GeSi", "space_group": "I4mm", "property": "electric field gradients and quadrupole couplings", "method": {"name": "r²SCAN", "program": "dft", "known_error": "In our tests on 74 crystals, 83 quadrupole couplings of various elements lay typically 10% from the measured ones, and within 25% four times in five, though small ones can be far off."}, "notes": ["The gradients are for atoms at rest. Vzz is the tensor's principal value of largest size. A coupling is the size of eQVzz/h, for the isotope's tabulated quadrupole moment Q (Stone, IAEA, INDC(NDS)-0833, 2021).", "Spin–orbit coupling is left out, which can move the gradients at and beside Th. In our tests it moved some heavy elements' by next to nothing, and Bi's in Bi₂Se₃ by over half.", "We haven't compared a gradient at Th with measurement, so the known error doesn't cover it."], "caution": "Some of these results are doubtful; see the notes after them.", "values": {"sites": {"Th": {"Vzz_1e21_V_per_m2": -34.3, "asymmetry": 0.0, "isotope": "229Th", "quadrupole_coupling_size_MHz": 2578, "highest_NQR_line_MHz": 774}, "Ru": {"Vzz_1e21_V_per_m2": -1.78, "asymmetry": 0.75, "isotope": "101Ru", "quadrupole_coupling_size_MHz": 19.8, "highest_NQR_line_MHz": 5.46}, "Ge": {"Vzz_1e21_V_per_m2": 4.12, "asymmetry": 0.0, "Vzz_axis": "along c (towards a neighbouring Si)", "isotope": "73Ge", "quadrupole_coupling_size_MHz": 19.5, "highest_NQR_line_MHz": 3.25}, "Si": {"Vzz_1e21_V_per_m2": 3.02, "asymmetry": 0.0}}}, "structure": {"cell": {"a": 4.245, "c": 9.839}, "sites": [["Th", "2a", 0, 0, 0], ["Ru", "4b", 0, 0.5, 0.2437], ["Ge", "2a", 0, 0, 0.3706], ["Si", "2a", 0, 0, 0.6355]], "relaxed_in": "r²SCAN", "starting_structure": "a guess, made by putting other elements into another crystal's structure, and relaxing or resizing it with learned potentials"}, "ground_state": {"method": "r²SCAN", "program": "dft", "energy_above_hull_meV_per_atom": 0, "magnetic_order": "none"}, "notes_on_the_results": {"notes": ["By Löwdin's projections, Ge's p orbital along the axis of Vzz holds 0.93 electrons, and the two across it 0.99 each on average. These counts move charge from anions to cations, so they compare only between sites with like neighbours, and to about 0.03 electron. In our tests an imbalance of under 0.2 electron followed the gradient poorly.", "At Th, Ru and Si, a coarser mesh of k-points may change the gradient by up to a quarter, or by 0.04 × 10²¹ V/m² where it is small."]}, "run_times": {"this_property": ["r²SCAN single point with electric field gradients, 2 runs (5 atoms): 17 s (2,025 k-points) and 29 s (4,500 k-points) on 4 vCPUs (AMD EPYC).", "r²SCAN single point (5 atoms, 972 k-points): 9 s on 4 vCPUs (AMD EPYC).", "Together these used 3.7 vCPU-minutes."]}}